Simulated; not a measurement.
{"formula": "HfCo6Zn5", "space_group": "Cmmm", "property": "Bader charges", "method": {"name": "r²SCAN, with Bader's analysis of the density", "program": "our DFT code", "known_error": "In our tests on over 100 crystals, our DFT code's and VASP's mean charges of an element differed by 0.01 e in the median, and by about 0.3 e at most, in perchlorates, where our DFT code's match a calculation with all the electrons."}, "notes": ["Sites are numbered by element in the order of the structure's list, and are given only where an element's atoms differ by 0.05 e or more.", "A Bader charge is not an oxidation state: in a salt it's usually smaller, and in an alloy it also counts how the atoms share the space.", "Our own script averages the atoms' charges, and gives any maximum of the density on a bond between two like atoms of a non-metal or metalloid to those atoms.", "Electrons between the atoms, as in an electride, count as an atom's unless the density has a maximum there.", "The values leave out spin–orbit coupling.", "The remaining notes are on the crystal's structure and ground state.", "r²SCAN puts the magnetic metals Cr, Fe and Co too low in energy beside many of their compounds, so one that has been made can seem unstable, most of all where that element is among its competing phases.", "r²SCAN can give a metal moments that are too large, or that the real one lacks, and can choose the wrong order."], "values": {"mean_charges_e": {"Hf": 1.42, "Co": -0.28, "Zn": 0.05}, "charges_of_unlike_sites_e": {"Co1": -0.44, "Co2": -0.2}, "mean_basin_volumes_Å3": {"Hf": 12.6, "Co": 13.0, "Zn": 12.1}}, "structure": {"cell": {"a": 4.155, "b": 12.468, "c": 5.814}, "sites": [["Hf", "2a", 0, 0, 0], ["Co", "4l", 0, 0.5, 0.2597], ["Co", "8n", 0, 0.1732, 0.2576], ["Zn", "2d", 0, 0, 0.5], ["Zn", "4i", 0, 0.336, 0], ["Zn", "4j", 0, 0.3393, 0.5]], "relaxed_in": "r²SCAN", "starting_structure": "a guess, made by putting other elements into a known structure and scaling its cell"}, "ground_state": {"method": "r²SCAN", "program": "our DFT code", "energy_above_hull_meV_per_atom": 124, "magnetic_order": "antiferromagnetic"}, "run_times": {"this_property": ["Our DFT code, r²SCAN single point with Bader charges (24 atoms, 288 k-points, spin-polarised): 2.8 min on 16 vCPUs (Intel Xeon)."]}}